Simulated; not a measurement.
{"defect": "interstitial Zn", "place": "0.7 Å into the amorphous InGa₃Zn₂O₈ from interface 2, amorphous InGa₃Zn₂O₈ over amorphous Al₂O₃", "stack": "amorphous Al₂O₃ on amorphous InGa₃Zn₂O₈", "series": ["interstitial Zn in a stack of amorphous Al₂O₃ on amorphous InGa₃Zn₂O₈, by its depth at interface 2, amorphous InGa₃Zn₂O₈ over amorphous Al₂O₃"], "model": "The clean cell has 270 atoms and is 11.0 × 11.0 Å in the plane. It repeats 14 Å of amorphous InGa₃Zn₂O₈ and 11 Å of amorphous Al₂O₃, with no vacuum. The periodic stack has 14 Å of amorphous InGa₃Zn₂O₈ and 11 Å of amorphous Al₂O₃, with two abrupt interfaces and no hydrogen. Both glasses were melted and quenched together, with walls to keep their cations from mixing, on the learned potential NEP89, and then annealed on the learned potential PET-MAD, while a restraint kept the layers from polarising along the normal. This one was chosen from 8 that r²SCAN relaxed, by their energies, gaps, built-in fields and odd coordinations. It was quenched as InGaZnO₄, and Ga then replaced half of the In, evenly in depth and on the sites with fewer neighbours. r²SCAN aged it by keeping whichever of 1022 local disturbances lowered it, and relaxed its atoms and its period at a fixed area. The glass rearranged on that replacement, with atoms moving by up to 2.2 Å, so a site may have other neighbours than in the InGaZnO₄ stack. It is one model of many possible local structures.", "method": "Plane-wave PAW DFT in our DFT code, with waves that fade out about a cutoff of 510 eV and end at 561, the one k-point (¼, ¼, ¼) and 0.01 eV of Gaussian smearing. The meta-GGA r²SCAN and the screened hybrid HSE06 each relaxed all the atoms, at a fixed lattice. The learned potential PET-MAD, which knows no charge, relaxed 76 starts near this site and proposed 29 forms. Rough neutral single points, and then the relaxed states' orbitals, suggested which charges could be stable with the Fermi level between about 0.0 and 4.5 eV on HSE06's scale below. No charge past ±4 was tried, nor past ±2 in a cell that differs from the clean one only by an O atom or an added H. r²SCAN relaxed the likeliest forms, and some that were built by rule, with the charge +2, +1 or 0. In each charge that it held, it also relaxed any new form among the lowest two that another learned potential found from those forms and 32 or more distortions. That search had two rounds, whose starts and forms are counted together, repeats included. The second had more and other distortions, and handed up to twice as many forms to r²SCAN. HSE06 relaxed the lowest of them and further starts, with the charge +2 or +1. Each charge's lowest state was then solved again, in every functional, with a free spin and a search for lower electronic states. A charge counts only if it stays at the defect. Its periodic images are removed by this study's own solution of Komsa and Pasquarello's model, with a Gaussian charge and a fitted dipole between layers of calculated permittivity, lined up at the far atoms. As a check, HSE06 relaxed each state again in a cell of twice the area, without that search. A layer's band edges are calculated apart, in the same functional on a k-mesh, and lined up by the potential at its inner atoms. They are the bulk material's, and lack a thin layer's confinement, though a monolayer's are those of the lone sheet. A crystal's have r²SCAN's shift from spin–orbit coupling, which nothing else has, and a glass's lie in the tails of its bands. No energy has vibrations or temperature.", "known_errors": "Against 10 measured levels of dangling bonds at Si and SiC under SiO₂, HSE06 was 0.58 eV off on average (28% of the gap). That failed our check, as it did no better between like cases than predicting no change. On Si its +1/0 levels were on average 0.31 eV too low (28%), and its 0/−1 levels 0.13 eV too high (12%). On SiC those of a C adatom over a second-layer C, which may not be the measured centre, were 2.01 eV too high (62%). Against 46 measured levels of main-group defects in bulk crystals, placed in the middle of such stacks' channels, HSE06 gave a value for 43, and was 0.13 eV off on average (7% of the gap). That missed our marks, but beat predicting no change between like cases. Against 24 measured levels of transition metals placed likewise, HSE06 was 0.18 eV off on average (13% of the gap). That passed our check. Against 9 measured levels in insulators, which are less surely assigned, HSE06 gave a value for 7, and was 0.54 eV off on average (8% of the insulator's calculated gap), mostly too low. That missed our marks, but beat predicting no change between like cases. Against 36 measured valence offsets at insulators, HSE06 was 0.73 eV off on average (36% of their size), mostly too low. That missed our marks, but beat predicting no change between like cases. HSE06's isotropic hyperfine couplings were a median of 22% from 9 measured ones. That missed our marks, but beat predicting no change between like cases. A 4×4 k-mesh moved r²SCAN's formation energies of seven defects by up to 0.03 eV (about 1%) in a stack on Si that is 12 Å wide, and a Si vacancy's by 0.18 eV (about 5%) in one of 11 Å. The search for forms had one round unless the method says two, and it can miss a lower one, above all in a glass. After one round, a harder search put some charge over 0.1 eV lower in r²SCAN in 18 of 70 random defects, by 0.55 eV on average (19% of those formation energies) and up to 1.3. After two, a third round did so in 8 of 50 others, by 0.47 eV on average (23% of those formation energies) and up to 1.0. A state with fewer than two unpaired electrons had our DFT code's light search for lower electronic states, and its standard one lowered none of 180 such states. In 139 defects, VASP's r²SCAN levels on the same structures differed by 0.02 eV on average (0.8% of the first layer's HSE06 gap).", "notes": ["In HSE06's charge +2 the stack has rebonded well beyond the defect, and an atom over 5 Å away has moved by over 1 Å. Its energy and levels include that rearrangement.", "None of the other charges that were tried gave HSE06 a deep level in that range. This cell can't show a shallow level.", "In HSE06 the valence band of amorphous Al₂O₃ reaches into the gap of amorphous InGa₃Zn₂O₈, to 0.38 eV, so a level or a Fermi level under that lies in that band."], "conventions": "Edges, levels and orbitals count from each functional's own valence edge of amorphous InGa₃Zn₂O₈, where that layer comes nearest to the defect. A formation energy has the Fermi level there, and exchanges atoms with hcp Zn. A solid element has its r²SCAN structure, a dense k-mesh, and no spin unless it's Cr, Mn, Fe, Co or Ni. A hybrid's energy for a metal is a doubtful zero, as the program often warned there of an unstable state, and its search lowered Co and Ni by 0.1 to 0.3 eV an atom. Atoms keep their numbers in the clean stack. The near atoms' places count from the defect's centre, with z across the layers. Each is at its periodic image nearest that, so a bond may cross the cell's edge. An IAO charge is an atom's charge in our DFT code's intrinsic atomic orbitals.", "band_edges_eV": {"HSE06": {"amorphous InGa₃Zn₂O₈": {"valence": 0.0, "conduction": 2.86}, "amorphous Al₂O₃": {"valence": 0.38, "conduction": 5.82}}, "HISS": {"amorphous InGa₃Zn₂O₈": {"valence": 0.0, "conduction": 3.81}, "amorphous Al₂O₃": {"valence": 0.34, "conduction": 6.85}}, "TASK": {"amorphous InGa₃Zn₂O₈": {"valence": 0.0, "conduction": 2.71}, "amorphous Al₂O₃": {"valence": 0.27, "conduction": 6.39}}, "r²SCAN": {"amorphous InGa₃Zn₂O₈": {"valence": 0.0, "conduction": 1.71}, "amorphous Al₂O₃": {"valence": 0.35, "conduction": 4.72}}}, "lowest held charges as the Fermi level rises through the gap of amorphous InGa₃Zn₂O₈": {"HSE06": ["+2"], "HISS": ["+2"], "TASK": ["+2"], "r²SCAN": ["+2"]}, "charge_states": [{"charge": "+2", "formation_energy_eV": {"HSE06": -5.02, "HISS": -6.26, "r²SCAN": -3.4}, "in_HSE06": {"net_spin_moment_mu_B": 0, "atoms": [{"atom": "Zn271", "bonds_angstrom": {"O65": 1.982, "O208": 1.995, "O136": 2.001, "O109": 2.018}, "bond_angles_degrees": [84.3, 96.0, 100.5, 101.3, 115.1, 143.7], "iao_charge": 1.53}, {"atom": "Ga32", "bonds_angstrom": {"O256": 1.846, "O257": 1.848, "O80": 1.86, "O209": 1.894}, "bond_angles_degrees": [80.1, 104.7, 107.5, 112.7, 120.5, 130.6], "iao_charge": 1.14, "iao_charge_in_the_clean_stack": 1.13}, {"atom": "O135", "bonds_angstrom": {"Al181": 1.72, "Ga5": 1.873}, "bond_angles_degrees": [135.6], "iao_charge": -0.88, "iao_charge_in_the_clean_stack": -0.84}, {"atom": "Zn42", "bonds_angstrom": {"O91": 1.924, "O87": 1.965, "O227": 2.032, "O248": 2.057}, "bond_angles_degrees": [85.2, 104.3, 104.9, 107.9, 110.1, 138.4], "iao_charge": 1.52, "iao_charge_in_the_clean_stack": 1.53}, {"atom": "O256", "bonds_angstrom": {"Ga32": 1.846, "Ga34": 1.851, "Ga35": 1.956}, "bond_angles_degrees": [109.7, 120.6, 128.8], "iao_charge": -0.77, "iao_charge_in_the_clean_stack": -0.87}, {"atom": "Zn46", "bonds_angstrom": {"O92": 1.962, "O77": 1.97, "O65": 2.067, "O128": 2.07}, "bond_angles_degrees": [79.9, 86.5, 103.6, 109.5, 120.6, 159.4], "iao_charge": 1.53, "iao_charge_in_the_clean_stack": 1.54}, {"atom": "O114", "bonds_angstrom": {"Al181": 1.732, "Ga28": 1.82}, "bond_angles_degrees": [128.0], "iao_charge": -0.92, "iao_charge_in_the_clean_stack": -0.95}, {"atom": "O82", "bonds_angstrom": {"Al172": 1.884, "Al153": 1.906, "Al176": 2.102, "Al171": 2.182}, "bond_angles_degrees": [87.7, 89.8, 92.6, 97.0, 97.3, 172.8], "iao_charge": -0.87, "iao_charge_in_the_clean_stack": -0.87}], "new_bonds_angstrom": {"Zn42–O248": 2.06, "Zn46–O128": 2.07, "Zn49–O88": 2.24, "O65–Zn271": 1.98, "O82–Al176": 2.1, "O109–Zn271": 2.02, "O136–Zn271": 2.0, "Al185–O236": 2.0, "O208–Zn271": 1.99}, "broken_bonds_angstrom": {"Ga32–O135": 2.85, "Zn42–O256": 3.29, "Zn46–O114": 2.75, "O82–Al149": 2.58}, "largest_move_of_a_host_atom_angstrom": {"within 5 Å": 0.88, "beyond": 1.07}, "included_correction_for_periodic_images_eV": 0.17, "near_atoms_angstrom": {"Zn271": [0.0, 0.0, 0.0], "O65": [1.07, 1.03, 1.32], "O208": [0.12, -1.17, -1.61], "O136": [-0.16, 1.48, -1.34], "O109": [-1.82, 0.06, 0.88], "Zn55": [-1.86, 1.78, -0.2], "O114": [2.59, -1.02, -0.45], "Al185": [0.27, 0.24, -2.86], "Al181": [1.51, -2.25, -0.99], "Ga35": [-1.46, -0.5, 2.68], "O256": [-1.22, -2.25, 1.85], "Zn46": [2.79, 1.62, 0.33], "O135": [0.73, -3.27, 0.17], "Ga19": [0.65, 2.76, 1.91], "In22": [2.04, -0.34, 2.75], "Al143": [0.48, 3.25, -1.37], "O209": [-2.38, -2.28, -1.34], "Ga32": [-2.09, -2.98, 0.4], "O92": [2.3, 2.69, -1.24], "Ga34": [0.3, -3.06, 2.54], "O77": [3.73, 0.29, 1.44], "Ga28": [4.29, -1.22, 0.19], "O80": [-3.89, -2.51, 0.53], "O257": [-1.58, -4.75, 0.38], "O91": [-2.29, -1.35, 4.29], "Ga5": [0.29, -5.08, 0.27], "O128": [3.71, 3.41, 0.81], "Zn42": [-2.88, -3.17, 4.55], "O87": [-4.31, -3.53, 3.25], "O227": [-2.24, -5.05, 4.12], "O248": [-3.81, -3.14, 6.38], "Al176": [-4.03, 5.09, -7.87], "Al172": [-3.81, 3.26, -10.23], "Al171": [4.57, 4.31, -9.67], "Al153": [-2.7, -5.12, -10.19], "O82": [-4.39, 5.03, -9.94]}}, "change of HSE06's formation energy in a cell of twice the area, eV": 0.06, "higher_forms_without_the_electronic_search": {"r²SCAN": [{"eV_higher": 0.06, "net_spin_moment_mu_B": 0, "new_bonds_angstrom": {"Ga34–O135": 2.15, "Zn46–O128": 2.11, "O65–Zn271": 2.01, "O73–Al181": 2.12, "O82–Al176": 2.14, "O109–Zn271": 2.04, "O135–Zn271": 2.08, "O136–Zn271": 2.18, "O208–Zn271": 2.11}, "broken_bonds_angstrom": {"Ga5–O135": 3.09, "Zn46–O114": 2.69, "O82–Al149": 2.58}}, {"eV_higher": 0.09, "net_spin_moment_mu_B": 0, "new_bonds_angstrom": {"Ga34–O135": 2.18, "O65–Zn271": 2.03, "O73–Al181": 2.14, "O82–Al176": 2.14, "O86–Al185": 2.28, "O109–Zn271": 1.99, "O135–Zn271": 2.05, "O136–Zn271": 2.19, "O208–Zn271": 2.11}, "broken_bonds_angstrom": {"Ga5–O135": 3.13, "O82–Al149": 2.58}}, {"eV_higher": 0.46, "net_spin_moment_mu_B": 0, "new_bonds_angstrom": {"Zn42–O248": 2.04, "Zn49–O88": 2.06, "O109–Zn271": 1.91, "O208–Zn271": 1.98, "O209–Zn271": 2.2, "O256–Zn271": 2.15}, "broken_bonds_angstrom": {"Ga32–O135": 2.91, "Zn42–O256": 3.32, "Zn49–O80": 2.71}}]}}], "charges_tried_and_not_held": {"HSE06": {"+1": "an electron lay in the stack's own empty states, wholly or in part"}, "r²SCAN": {"+1": "an electron lay in the stack's own empty states, wholly or in part", "0": "an electron lay in the stack's own empty states, wholly or in part"}}, "agreement_of_the_functionals": {"formation_energies_of_one_sign": "1 of 1"}, "run_times": ["r²SCAN relaxation in our DFT code, 11 runs (270 to 271 atoms): 85 to 454 s each on 16 vCPUs (AMD EPYC, AMD EPYC 9755, Intel Xeon, Intel Xeon 6975P-C).", "search of the defect's forms with the learned potential PET-MAD, 2 runs (271 atoms): 386 to 522 s each on 16 vCPUs (AMD EPYC).", "r²SCAN single point with a search for lower states in our DFT code, 3 runs (270 to 271 atoms): 137 to 318 s each on 16 vCPUs (AMD EPYC, Intel Xeon, Intel Xeon 6975P-C).", "r²SCAN rough single points on the proposed forms in our DFT code, 6 runs (271 atoms): 61 to 286 s each on 16 vCPUs (AMD EPYC, Intel Xeon).", "relaxations with a learned potential, and not DFT, 2 runs (271 atoms): 9 to 15 s each on one shared H100.", "HSE06 relaxation in our DFT code, 2 runs (270 to 540 atoms): 25 to 29 s each on one H200.", "HSE06 single point with a search for lower states in our DFT code (270 atoms): 588 s on 32 vCPUs (AMD EPYC).", "HSE06 relaxation in our DFT code (271 atoms): 1,646 s on 16 vCPUs (Intel Xeon Platinum 8259CL).", "HSE06 relaxation in our DFT code, 2 runs (271 to 541 atoms): 37 to 44 s each on one H100.", "HSE06 single point with a search for lower states in our DFT code (271 atoms): 46 s on one H100.", "HISS single point with a search for lower states in our DFT code (271 atoms): 111 s on one H100.", "HISS single point with a search for lower states in our DFT code (270 atoms): 559 s on 32 vCPUs (AMD EPYC).", "TASK single point with a search for lower states in our DFT code (271 atoms): 13 s on one H100.", "TASK single point with a search for lower states in our DFT code (270 atoms): 145 s on 16 vCPUs (AMD EPYC).", "r²SCAN relaxation in our DFT code (270 atoms): 14 s on one H100."]}